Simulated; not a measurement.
{"material": "amorphous Si₀.₈Ge₀.₂O₁.₇₁N₀.₁₉ on 4H-SiC", "family": "amorphous insulators on GaN and silicon carbide", "design": {"channel": "4H-SiC", "host": "Si", "guest": "Ge", "share": 0.2, "nitrogen": 0.1}, "what": "one cell of amorphous Si₀.₈Ge₀.₂O₁.₇₁N₀.₁₉", "formula": "Ge8N8O68Si32", "method": "Quenched from the melt with the learned potential PET-MAD, which also gave the vibrations, and relaxed with its cell in r²SCAN (our DFT code). The gap with vibrations is from one snapshot, so its difference from the gap at rest is noisy. A gap is at Γ. It passes over one filled level for every 20 anions, and up to as many empty ones that are spread over fewer than ten atoms. The optical permittivity is from r²SCAN in VASP.", "check_against_measurements": {"summary": "Barriers for holes were compared with 18 photoemission values from three groups, mostly of simple oxides on GaN. A change of insulator within one group's values was 0.63 eV off, against 1.03 eV for predicting no change, but among the metal oxides alone it was hardly better than predicting no change. Barriers for electrons failed the same check (1.6 eV off, no better than no change), and oxynitrides, the interface's own dipole and the other properties are unchecked.", "properties": {"barrier for holes": {"bar": "missed, with an error in a change of 0.63 eV, where 0.5 was allowed and predicting no change gives 1.03", "least_change_taken_as_resolved": "0.65 eV"}}, "failed": {"barrier for electrons": "an error in a change of 1.63 eV, against a bar of 0.50 and 1.60 for predicting no change"}}, "known_limit": "Against 12 measured cases on GaN and SiC, ten of this method's conduction edges were within about 0.8 eV, as often high as low. MgO's was about 3 eV too low, and that of an oxide of Al and Ti 1.5 eV too high. So a change in the barrier for electrons between insulators was no better than predicting none.", "caveats": ["By our own rule, a cell is partly crystallised if its cations' strongest Bragg peak is over half a perfect crystal's. Glassy ones have 0.15 to 0.4 of it, and some lie between.", "The hybrid's gaps of these glasses can miss those of real films by about 2 eV either way. Silica's is 9.9 eV against a measured 8.9 (Afanas'ev and Stesmans, 2000), and MgO's barriers on GaN are 2.3 eV for holes and 0.1 for electrons, against a measured 1.2 and 2.8 (Supardan and colleagues, 2019)."], "quench_ps": 13.8, "partly_crystallised": false, "density_g_cm3": 2.468, "optical_permittivity_zz": 2.315, "gap_ev": {"r2scan": 4.721, "hse06": 5.238, "dielectric_dependent_pbe0": 7.564, "dielectric_dependent_pbe0_with_vibrations": 7.333}, "cations": {"Ge": {"anions_around": 3.125, "median_bond_angstrom": 1.771}, "Si": {"anions_around": 4.0, "median_bond_angstrom": 1.623}}, "largest_force_left_ev_angstrom": 0.124, "structure_from_learned_potential": {"lattice_angstrom": [[12.083, 0.0, 0.0], [0.0, 12.083, 0.0], [0.0, 0.0, 12.083]], "sites_fractional": [["N", 0.9699, 0.3318, 0.4371], ["O", 0.7876, 0.2865, 0.5658], ["N", 0.6853, 0.9066, 0.2516], ["O", 0.1106, 0.7221, 0.2725], ["O", 0.4765, 0.168, 0.5497], ["O", 0.5366, 0.5379, 0.3281], ["O", 0.7578, 0.6625, 0.0566], ["Si", 0.0367, 0.4547, 0.473], ["O", 0.5093, 0.2966, 0.0877], ["O", 0.9273, 0.135, 0.3509], ["O", 0.4008, 0.4274, 0.7988], ["N", 0.5551, 0.7233, 0.4156], ["O", 0.335, 0.234, 0.7484], ["O", 0.7282, 0.1204, 0.8858], ["Si", 0.0538, 0.4024, 0.7127], ["O", 0.5411, 0.7443, 0.9366], ["Si", 0.4167, 0.7554, 0.7004], ["Si", 0.4351, 0.8367, 0.9245], ["O", 0.1669, 0.4306, 0.4571], ["O", 0.3811, 0.8336, 0.8039], ["O", 0.0565, 0.9588, 0.0073], ["Si", 0.2802, 0.4692, 0.5156], ["Si", 0.2466, 0.1906, 0.304], ["Si", 0.4339, 0.0553, 0.8571], ["Si", 0.9512, 0.0318, 0.4323], ["O", 0.7247, 0.2768, 0.1139], ["Si", 0.6259, 0.1972, 0.8469], ["O", 0.3032, 0.2232, 0.4209], ["O", 0.4714, 0.9607, 0.9463], ["Ge", 0.0258, 0.1013, 0.0109], ["Si", 0.1727, 0.2952, 0.0053], ["Si", 0.8955, 0.6588, 0.0688], ["O", 0.9889, 0.5487, 0.3946], ["O", 0.9241, 0.6269, 0.1941], ["O", 0.6954, 0.5177, 0.4838], ["O", 0.0537, 0.9606, 0.3853], ["Ge", 0.9287, 0.2555, 0.5624], ["O", 0.0007, 0.2812, 0.6827], ["N", 0.6834, 0.9225, 0.1625], ["O", 0.5948, 0.5489, 0.8311], ["Si", 0.5414, 0.0866, 0.6361], ["O", 0.1229, 0.2443, 0.2982], ["Ge", 0.7392, 0.3685, 0.4402], ["N", 0.8828, 0.1262, 0.0652], ["O", 0.925, 0.2977, 0.2114], ["Ge", 0.596, 0.8364, 0.5304], ["O", 0.2614, 0.5617, 0.6091], ["O", 0.9412, 0.5623, 0.9893], ["O", 0.0189, 0.4777, 0.6051], ["Si", 0.2363, 0.1634, 0.8036], ["Si", 0.9902, 0.2522, 0.3185], ["Si", 0.8577, 0.2615, 0.0988], ["Ge", 0.6731, 0.6738, 0.8448], ["O", 0.1265, 0.7197, 0.6837], ["O", 0.3348, 0.2181, 0.2079], ["O", 0.181, 0.6873, 0.4656], ["O", 0.3282, 0.6929, 0.2839], ["Si", 0.3186, 0.3622, 0.7152], ["O", 0.1551, 0.1228, 0.7083], ["O", 0.3007, 0.0678, 0.8719], ["Si", 0.0219, 0.8089, 0.6971], ["Si", 0.4065, 0.2661, 0.4939], ["O", 0.9438, 0.7764, 0.034], ["O", 0.3929, 0.4236, 0.2169], ["O", 0.0991, 0.406, 0.0121], ["O", 0.0075, 0.8233, 0.8316], ["Si", 0.8597, 0.8169, 0.5081], ["Ge", 0.4707, 0.6909, 0.2939], ["O", 0.2978, 0.3314, 0.035], ["O", 0.4143, 0.6341, 0.7552], ["O", 0.9616, 0.1153, 0.8738], ["O", 0.6395, 0.4723, 0.0814], ["O", 0.8547, 0.953, 0.4717], ["Si", 0.46, 0.5395, 0.8367], ["O", 0.9954, 0.1053, 0.5484], ["Ge", 0.9814, 0.6705, 0.3178], ["O", 0.2517, 0.8664, 0.3762], ["Si", 0.2175, 0.6877, 0.5947], ["N", 0.529, 0.6718, 0.1539], ["O", 0.3536, 0.5117, 0.4127], ["Si", 0.8433, 0.0769, 0.9328], ["O", 0.8474, 0.9418, 0.9318], ["O", 0.507, 0.1589, 0.8955], ["O", 0.5933, 0.9837, 0.5599], ["O", 0.122, 0.1897, 0.0756], ["O", 0.4275, 0.5614, 0.9685], ["Si", 0.2184, 0.7405, 0.3487], ["O", 0.1877, 0.3955, 0.7263], ["N", 0.9161, 0.7776, 0.622], ["Si", 0.9657, 0.8751, 0.9463], ["O", 0.5401, 0.7807, 0.6542], ["Si", 0.1865, 0.9794, 0.3945], ["O", 0.7197, 0.6127, 0.2834], ["O", 0.2307, 0.0589, 0.2989], ["O", 0.4611, 0.0278, 0.7276], ["O", 0.1654, 0.243, 0.8824], ["O", 0.2026, 0.035, 0.516], ["Si", 0.6441, 0.6039, 0.3964], ["Si", 0.3863, 0.3166, 0.1339], ["Si", 0.4403, 0.4428, 0.3394], ["Si", 0.1109, 0.0445, 0.6137], ["O", 0.9006, 0.7639, 0.3878], ["Ge", 0.6652, 0.5983, 0.1486], ["O", 0.0787, 0.9277, 0.6581], ["N", 0.354, 0.3669, 0.579], ["O", 0.4857, 0.3339, 0.4033], ["O", 0.9949, 0.4431, 0.824], ["O", 0.8926, 0.3485, 0.0006], ["O", 0.6188, 0.1719, 0.712], ["Si", 0.9807, 0.4398, 0.957], ["Si", 0.4602, 0.674, 0.0321], ["O", 0.6417, 0.3166, 0.9116], ["O", 0.3675, 0.7727, 0.0234], ["Si", 0.6292, 0.3422, 0.046], ["O", 0.3262, 0.7676, 0.6042], ["O", 0.7272, 0.785, 0.5146]]}, "structure_after_r2scan": {"lattice_angstrom": [[12.012, 0.557, -0.006], [0.557, 12.633, -0.204], [-0.006, -0.204, 11.906]], "sites_fractional": [["N", 0.9897, 0.3435, 0.4377], ["O", 0.814, 0.2701, 0.5818], ["N", 0.6313, 0.0159, 0.2292], ["O", 0.1208, 0.6824, 0.2673], ["O", 0.4456, 0.1607, 0.5662], ["O", 0.566, 0.4387, 0.3084], ["O", 0.7581, 0.6442, 0.0531], ["Si", 0.0368, 0.4664, 0.4743], ["O", 0.5033, 0.2968, 0.0938], ["O", 0.9197, 0.1668, 0.3603], ["O", 0.3982, 0.4364, 0.8001], ["N", 0.5735, 0.6321, 0.4104], ["O", 0.3371, 0.2496, 0.7614], ["O", 0.7425, 0.1307, 0.8691], ["Si", 0.0551, 0.4108, 0.7196], ["O", 0.5379, 0.741, 0.9415], ["Si", 0.4106, 0.75, 0.7213], ["Si", 0.4329, 0.8379, 0.9381], ["O", 0.1693, 0.4582, 0.446], ["O", 0.3718, 0.8413, 0.8178], ["O", 0.0456, 0.9437, 0.0325], ["Si", 0.2831, 0.478, 0.5132], ["Si", 0.2467, 0.1798, 0.3044], ["Si", 0.4477, 0.0486, 0.8686], ["Si", 0.9571, 0.057, 0.4212], ["O", 0.7199, 0.2809, 0.115], ["Si", 0.6216, 0.1946, 0.8519], ["O", 0.2759, 0.2173, 0.4318], ["O", 0.4721, 0.9545, 0.9578], ["Ge", 0.032, 0.0827, 0.0149], ["Si", 0.1675, 0.269, 0.9995], ["Si", 0.8912, 0.659, 0.0737], ["O", 0.9759, 0.5627, 0.4063], ["O", 0.9074, 0.6583, 0.207], ["O", 0.725, 0.4554, 0.4641], ["O", 0.0538, 0.9947, 0.3462], ["Ge", 0.9556, 0.2643, 0.5565], ["O", 0.0321, 0.2905, 0.6759], ["N", 0.6547, 0.0389, 0.1454], ["O", 0.5777, 0.5494, 0.8028], ["Si", 0.5389, 0.0974, 0.6446], ["O", 0.1187, 0.2291, 0.2816], ["Ge", 0.6874, 0.3619, 0.5674], ["N", 0.8904, 0.1425, 0.0578], ["O", 0.9222, 0.3084, 0.2085], ["Ge", 0.5962, 0.892, 0.4954], ["O", 0.2591, 0.5764, 0.6008], ["O", 0.959, 0.5551, 0.0146], ["O", 0.0181, 0.4823, 0.611], ["Si", 0.2484, 0.167, 0.7926], ["Si", 0.9897, 0.2648, 0.3166], ["Si", 0.854, 0.2723, 0.0964], ["Ge", 0.6511, 0.6695, 0.7814], ["O", 0.1245, 0.7432, 0.6764], ["O", 0.3394, 0.2062, 0.2139], ["O", 0.1896, 0.7186, 0.4631], ["O", 0.3426, 0.6807, 0.2897], ["Si", 0.3139, 0.3719, 0.7255], ["O", 0.1974, 0.1188, 0.6794], ["O", 0.3138, 0.0805, 0.8718], ["Si", 0.0225, 0.8392, 0.7009], ["Si", 0.3814, 0.2572, 0.5019], ["O", 0.9278, 0.7678, 0.0237], ["O", 0.3668, 0.4033, 0.2267], ["O", 0.0842, 0.3741, 0.0215], ["O", 0.0071, 0.8365, 0.8377], ["Si", 0.8646, 0.8557, 0.4997], ["Ge", 0.4862, 0.6636, 0.3004], ["O", 0.2898, 0.3029, 0.0341], ["O", 0.3764, 0.6417, 0.7754], ["O", 0.9746, 0.0866, 0.8732], ["O", 0.6278, 0.4665, 0.0557], ["O", 0.8668, 0.9838, 0.4593], ["Si", 0.4484, 0.5462, 0.8362], ["O", 0.0187, 0.114, 0.5396], ["Ge", 0.9864, 0.6755, 0.3257], ["O", 0.2298, 0.8573, 0.317], ["Si", 0.2233, 0.7034, 0.5927], ["N", 0.536, 0.6553, 0.1563], ["O", 0.3765, 0.4978, 0.4204], ["Si", 0.8496, 0.0793, 0.9311], ["O", 0.8417, 0.9529, 0.9495], ["O", 0.5238, 0.1388, 0.9146], ["O", 0.6219, 0.0185, 0.5698], ["O", 0.1376, 0.1599, 0.0606], ["O", 0.4281, 0.5704, 0.9723], ["Si", 0.2215, 0.7329, 0.3339], ["O", 0.1852, 0.4183, 0.7503], ["N", 0.9115, 0.8335, 0.625], ["Si", 0.957, 0.8727, 0.9585], ["O", 0.5427, 0.7468, 0.6992], ["Si", 0.1866, 0.9713, 0.3669], ["O", 0.7343, 0.5358, 0.26], ["O", 0.2526, 0.0525, 0.2985], ["O", 0.4801, 0.0263, 0.7369], ["O", 0.1548, 0.2347, 0.8682], ["O", 0.2027, 0.9889, 0.5018], ["Si", 0.653, 0.5196, 0.3682], ["Si", 0.3766, 0.3018, 0.1383], ["Si", 0.4435, 0.4087, 0.339], ["Si", 0.1285, 0.0384, 0.6074], ["O", 0.9377, 0.7913, 0.3951], ["Ge", 0.6714, 0.5739, 0.1342], ["O", 0.0848, 0.9506, 0.6812], ["N", 0.3345, 0.3674, 0.5838], ["O", 0.4623, 0.2988, 0.406], ["O", 0.9812, 0.4402, 0.8309], ["O", 0.874, 0.3624, 0.003], ["O", 0.5983, 0.1895, 0.7178], ["Si", 0.9727, 0.4344, 0.9669], ["Si", 0.4634, 0.6773, 0.0353], ["O", 0.6239, 0.3102, 0.9122], ["O", 0.3691, 0.7813, 0.0399], ["Si", 0.6171, 0.3408, 0.0467], ["O", 0.3331, 0.7684, 0.6122], ["O", 0.734, 0.8353, 0.4775]]}, "run_times": ["r²SCAN and HSE06 on the channel's crystal in our DFT code (8 atoms): 8 s on 16 vCPUs (Intel Xeon).", "melt, quench and vibrations of the glass with PET-MAD, 6 runs (116 atoms): 2,434 to 2,591 s each on 4 vCPUs (AMD EPYC).", "r²SCAN relaxation of the glass in our DFT code, with no result: 590 s on 16 vCPUs (AMD EPYC).", "r²SCAN relaxation of the glass in our DFT code, 5 runs (116 atoms): 191 to 899 s each on 16 vCPUs (AMD EPYC).", "levels of the glass in our DFT code, once with HSE06 and twice with dielectric-dependent PBE0, 5 runs (116 atoms): 229 to 777 s each on 16 vCPUs (AMD EPYC, Intel Xeon).", "melt and quench of the insulator on the channel with PET-MAD, 10 runs (281 atoms): 717 to 2,177 s each on 16 vCPUs (AMD EPYC, Intel Xeon).", "r²SCAN relaxation of the stack in our DFT code, 10 runs (377 atoms): 164 to 499 s each on 16 vCPUs (AMD EPYC, Intel Xeon)."]}